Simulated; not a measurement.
{"formula": "Au2GeP2", "space_group": "C2/m", "property": "Mössbauer parameters", "of": {"nucleus": "197Au"}, "method": {"name": "r²SCAN", "program": "dft", "known_error": "Those of linear gold(I) were 11 to 38% too small, and those of square-planar gold(III) up to 1.9 mm/s off, most of all where the measured one is near zero."}, "notes": ["Spin–orbit coupling is left out, which can move the gradients at and beside Au. In our tests it moved some heavy elements' by next to nothing, and Bi's in Bi₂Se₃ by over half.", "The line was fitted to shifts from −1.47 to +2.45 mm/s, so one outside that range may be further off."], "values": {"sites": {"Au1": {"isomer_shift_mm_per_s": null, "quadrupole_splitting_mm_per_s": -5.14, "Vzz_1e21_V_per_m2": -48.2, "asymmetry": 0.17, "Vzz_axis": "towards a neighbouring P"}, "Au2": {"isomer_shift_mm_per_s": null, "quadrupole_splitting_mm_per_s": -4.23, "Vzz_1e21_V_per_m2": -39.8, "asymmetry": 0.13, "Vzz_axis": "towards a neighbouring P"}}}, "structure": {"cell": {"a": 5.966, "b": 14.935, "c": 4.78, "beta": 114.32}, "sites": [["Au", "4e", 0.25, 0.25, 0], ["Au", "4h", 0, 0.1124, 0.5], ["Ge", "4i", 0.2912, 0, 0.9929], ["P", "8j", 0.1863, 0.3765, 0.6842]], "relaxed_in": "r²SCAN", "starting_structure": "a calculated one, made by putting other elements into a structure from the Materials Project or the Crystallography Open Database and relaxing it with the learned potential PET-OMat"}, "ground_state": {"method": "r²SCAN", "program": "dft", "energy_above_hull_meV_per_atom": 71, "magnetic_order": "none"}, "notes_on_the_results": {"notes": ["The parameters are for atoms at rest. Velocities are for the γ ray of 77.3 keV. The splitting has the sign of eQVzz, for the ground level's tabulated quadrupole moment Q of +547 mb (Stone, IAEA, INDC(NDS)-0833, 2021). A site's number counts its element's sites in the structure's order.", "At Au1 the isomer shift comes out as +3.19 mm/s.", "At Au2 the isomer shift comes out as +2.89 mm/s.", "By Löwdin's projections in the DFT code, Au1's d orbitals hold 9.63 electrons, and dxy + dx²−y² − (dxz + dyz)/2 − dz² is +0.23, with z along the axis of Vzz; Au2's d orbitals hold 9.58 electrons, and dxy + dx²−y² − (dxz + dyz)/2 − dz² is +0.20, with z along the axis of Vzz. These counts move charge from anions to cations, so they compare only between sites with like neighbours, and to about 0.03 electron. A positive imbalance makes Vzz more positive, but uneven p orbitals, which aren't counted, often outweigh it.", "The isomer shift is against a source in Pt, from the density at the nucleus by a straight line that is fitted to the measured shifts of 12 sites. It misses those by nearly a fifth of their range, so the shift isn't given as a value."]}, "run_times": {"this_property": ["r²SCAN single point with electric field gradients (10 atoms, 2,058 k-points): 92 s on 16 vCPUs (Intel Xeon).", "r²SCAN single point with electric field gradients on a coarser k-mesh as a check (10 atoms, 1,078 k-points): 3.0 min on 4 vCPUs (Intel Xeon).", "r²SCAN single point (10 atoms, 540 k-points): 18 s on 16 vCPUs (AMD EPYC).", "Together these used 41 vCPU-minutes."]}}